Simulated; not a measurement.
{"formula": "ErTl", "space_group": "Pm-3m", "property": "Bader charges", "method": {"name": "r²SCAN, with Bader's analysis of the density", "program": "our DFT code", "known_error": "In our tests on ten compounds of lanthanides with 4f in the core, our DFT code's charge on the lanthanide was 0.03 to 0.08 e higher than VASP's, and no other element's differed by more."}, "notes": ["A Bader charge is not an oxidation state: in a salt it's usually smaller, and in an alloy it also counts how the atoms share the space.", "Our own script averages the atoms' charges, and gives any maximum of the density on a bond between two like atoms of a non-metal or metalloid to those atoms.", "Electrons between the atoms, as in an electride, count as an atom's unless the density has a maximum there.", "The values leave out spin–orbit coupling.", "The remaining notes are on the crystal's structure and ground state.", "A real form can lie above another if it is made at high pressure or temperature. DFT can also misrank two forms, as r²SCAN puts rutile above anatase, and hcp Co above bcc.", "Er is calculated as trivalent, with its 4f electrons held in the core, so their moment and levels are left out. Its PAW file is pslibrary's, regenerated with an added f projector that was set by agreement with VASP.", "The ground state's values with spin–orbit coupling are our DFT code's without it, plus the changes that VASP finds in r²SCAN, since our DFT code can't add it with our PAW files that hold 4f electrons in the core."], "values": {"mean_charges_e": {"Er": 1.38, "Tl": -1.38}, "mean_basin_volumes_Å3": {"Er": 18.9, "Tl": 33.3}}, "structure": {"cell": {"a": 3.737}, "sites": [["Er", "1a", 0, 0, 0], ["Tl", "1b", 0.5, 0.5, 0.5]], "relaxed_in": "r²SCAN", "starting_structure": "a calculated one from the Materials Project"}, "ground_state": {"method": "r²SCAN", "program": "our DFT code", "energy_above_hull_meV_per_atom": 20, "magnetic_order_without_4f_moments": "none"}, "notes_on_the_results": {"notes": ["The remaining notes are on the crystal's structure and ground state.", "The crystal's relaxation began in space group P4/mmm with 2 atoms in the primitive cell, and ended within 0.03 Å of the higher symmetry of space group Pm-3m.", "The crystal lies 20 meV per atom above another structure of this formula, one built by analogy with a form of ErGa, in space group Cmcm."]}, "run_times": {"this_property": ["Our DFT code, r²SCAN single point with Bader charges (2 atoms, 3,888 k-points): 11 s on 4 vCPUs (AMD EPYC)."]}}